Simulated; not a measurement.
{"formula": "CuWO4", "space_group": "P-1", "property": "relaxed structure and ground state", "method": {"name": "r²SCAN+D3", "program": "dft", "in_general": "The crystal is relaxed with density functional theory in a plane-wave PAW code, using r²SCAN+D3, with spin. That is r²SCAN, a meta-GGA functional, with the D3(BJ) correction for dispersion forces. DFT starts from a learned potential's guess (PET-MAD or PET-OMat) where that lies near the starting structure, and from the starting structure too where the guess goes far. A few collinear magnetic orders are tried wherever a moment survives, and the relaxation keeps the starting symmetry unless such an order lowers it. All this is at 0 K, for perfectly ordered crystals, without zero-point energy, spin–orbit coupling or a Hubbard U. D3 adds an attraction between pairs of atoms, whose strength goes by their elements and their numbers of neighbours. It is used with Becke–Johnson damping and without its three-body term. D4 has one, but its pair terms differ too, since they depend on charges and have other fitted numbers. In the binding between layers, chains or molecules, that difference outweighed the triples in about half of 38 crystals that we compared. For some elements the pairs' strength can change abruptly with the number of neighbours, which put steps of up to 75 meV per atom in the energies of their measured crystals as we scaled the cells. Such steps turned up with Cr, Mn, Fe, Co, Ni, Ge, Mo, Tc, Ru, Pd, In, Sn, W, Re, Tl and Pb, though seldom with some of them."}, "notes": ["The dispersion term of r²SCAN+D3 can change abruptly with an atom's number of neighbours. As we scaled measured crystals' cells, this put steps of up to 8 meV per atom in the energies of some with W. We didn't check this crystal or its elements' references for such a step. One could make its cell and energy wrong."], "structure": {"cell": {"a": 4.683, "b": 4.861, "c": 5.833, "alpha": 87.96, "beta": 82.77, "gamma": 87.36}, "sites": [["Cu", "2i", 0.0052, 0.2471, 0.3435], ["W", "2i", 0.4793, 0.2542, 0.8268], ["O", "2i", 0.2355, 0.9048, 0.3814], ["O", "2i", 0.2479, 0.4283, 0.646], ["O", "2i", 0.2814, 0.9462, 0.9095], ["O", "2i", 0.2842, 0.4288, 0.1195]], "relaxed_in": "r²SCAN+D3", "starting_structure": "a measured one from the Crystallography Open Database", "before_relaxation": {"space_group": "P-1", "cell": {"a": 4.71, "b": 4.885, "c": 5.845, "alpha": 88.35, "beta": 82.8, "gamma": 87.49}, "sites": [["Cu", "2i", 0.0065, 0.2445, 0.3392], ["W", "2i", 0.4775, 0.2553, 0.8271], ["O", "2i", 0.2365, 0.9015, 0.3802], ["O", "2i", 0.2527, 0.4255, 0.6433], ["O", "2i", 0.2825, 0.9465, 0.909], ["O", "2i", 0.2845, 0.4271, 0.1222]]}}, "values": {"volume_Å3_per_atom": 10.96, "density_g_per_cm3": 7.86, "formation_energy_eV_per_atom": -1.791, "band_gap_eV": 1.19, "least_direct_gap_eV": 1.22, "magnetic_order": "antiferromagnetic", "net_spin_moment_μB_per_formula_unit": 0.0, "largest_atomic_spin_moment_μB": 0.68}, "measured": ["Measured at an unlisted temperature: a = 4.710 Å, b = 4.885 Å, c = 5.845 Å, α = 88.35°, β = 82.80° and γ = 87.49° (Schofield et al., Acta Crystallographica B, 1997; COD 2101692). The relaxed volume is 1.3% smaller. In the measured cell, the relaxed fractional coordinates put every atom within 0.03 Å of its measured place."], "notes_on_the_results": {"notes": ["Relaxed CuWO₄: space group P-1, 12 atoms in the primitive cell, 10.96 Å³ per atom, 7.86 g/cm³", "Neighbours: Cu has 6 O (4 at 1.93 to 1.98 and 2 at 2.36 to 2.43 Å) [CuO₆ octahedron, uneven bonds, angles 80 to 100°]. W has 6 O at 1.77 to 2.19 Å [WO₆ octahedron, uneven bonds, angles 74 to 103°]. O1 has 1 W at 1.85 Å and 2 Cu at 1.96 and 1.98 Å. O2 has 1 W at 1.77 Å and 2 Cu at 1.93 and 2.43 Å. O3 has 2 W at 1.82 and 2.19 Å and 1 Cu at 2.36 Å. O4 has 1 Cu at 1.95 Å and 2 W at 1.99 and 2.03 Å. The shortest Cu–Cu distance is 2.96 Å, W–W 3.15 Å and Cu–W 3.43 Å.", "Formation energy: −1.791 eV per atom, from fcc Cu (space group Fm-3m), bcc W (space group Im-3m) and O₂ molecules.", "Magnetism: antiferromagnetic, with no net moment. Spins are parallel out to 4.63 Å, and opposed in all of the Cu–Cu pairs at 4.68 Å and in none at 4.75 Å. The spins form alternating (100) layers, 4.6 Å apart. The moments within atomic spheres, whose radii are about 0.4 of each atom's shortest bond and so grow with it, are Cu ±0.68, O1 ±0.10, O2 ±0.04, O4 ±0.04 μB.", "This is the lowest state found from 17 collinear starts. On the structure relaxed from parallel spins, rougher runs with fewer k-points give the states these energies in meV per Cu, by the share of Cu–Cu pairs that are opposed: this order (none at 2.96 Å, none at 3.11 Å, none at 4.64 Å and all at 4.68 Å), −14.7; none at 2.96 Å, all at 3.11 Å, all at 4.64 Å and none at 4.68 Å, −14.1; all at 2.96 Å, none at 3.11 Å, none at 4.64 Å and all at 4.68 Å, −13.2; all at 2.96 Å, all at 3.11 Å, all at 4.64 Å and none at 4.68 Å, −10.6; parallel, 0. With each relaxed and with the full k-points, this state lies 15.0 meV per Cu below parallel spins. The list leaves out further states, from −10.2 up.", "Band gap (r²SCAN+D3): 1.19 eV, indirect. The least direct gap is 1.22 eV. That is in the zone of the magnetic cell, which is twice as large as the crystal's primitive cell and folds its bands."]}, "run_times": {"this_calculation": ["r²SCAN+D3 single point, 4 runs (12 atoms): from 6 s (96 k-points, light settings) to 14 s (96 k-points, spin-polarised, light settings) on 4 vCPUs, summing to 44 s.", "r²SCAN+D3 single point, 19 runs (spin-polarised): from 8 s to 27 s (both of those: 24 atoms, 48 k-points, light settings) on 16 vCPUs, summing to 4.0 min.", "r²SCAN+D3 relaxation, 3 runs (spin-polarised): from 19 s (24 atoms, 36 k-points, 6 steps) to 63 s (12 atoms, 144 k-points, 7 steps) on 16 vCPUs, summing to 2.0 min.", "r²SCAN+D3 single point with band energies, 3 runs (24 atoms, 160 k-points, spin-polarised): from 26 s (bands at 60 k-points) to 1.7 min (bands at 155 k-points) on 16 vCPUs, summing to 2.6 min.", "s-dftd3, D3 dispersion energies at several volumes (12 atoms): 1 s on 4 vCPUs (AMD EPYC).", "Together these used 2.4 vCPU-hours."]}}